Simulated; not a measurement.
{"formula": "ZnTe", "space_group": "Cmcm", "property": "Seebeck coefficient against doping and temperature", "of": {"carriers": "holes"}, "method": {"name": "Boltzmann equation at a constant relaxation time, on r²SCAN's bands with spin–orbit coupling and without rVV10", "program": "The DFT code and BoltzTraP2 26.3.1", "known_error": "In our tests on six undoped semimetals at 300 K, it had the wrong sign in four, and missed the measured coefficients by 9 to 177 μV/K. In later tests with the DFT code on ScAs and WSi₂, whose bands overlap by over 1 eV, it had the right signs, and missed their small coefficients by up to 7 μV/K. Our only test on a doped crystal whose bands overlap by over 0.1 eV in r²SCAN was Cu₃SbSe₄, which is really a semiconductor, and there it missed measured coefficients by up to 340 μV/K."}, "notes": ["Each mass is that of one parabolic band with as many holes and the same conductivity or Seebeck coefficient. Those are of the holes alone, and count the undoped crystal's own among them.", "The values without an axis are for grains of all orientations side by side.", "While one sign of carrier conducts, the coefficient depends on how the relaxation time changes with energy, and not on its length. The second set of values has scattering in proportion to the density of states, which in doped crystals missed measurements by more, nearly always falling short, and sometimes had the wrong sign. Among undoped semimetals it had the measured sign in CoSi, NbP, NbAs, TaAs and ScAs, but on r²SCAN's bands not in Fe₂VAl.", "Doping only moves the Fermi level in the static crystal's bands, which is crude at 10²¹ per cm³. Phonon drag and polarons are left out, and whether the crystal can be so doped or so heated isn't calculated."], "caution": "Some of these results are doubtful; see the notes after them.", "values": {"net_doping_per_cm3": [1e+18, 1e+19, 1e+20, 1e+21], "seebeck_coefficient_microvolt_per_K": {"300 K": [9, 9, 8, 7], "600 K": [16, 16, 16, 14], "900 K": [20, 20, 20, 20]}, "seebeck_coefficient_with_scattering_by_density_of_states_microvolt_per_K": {"300 K": [7, 7, 6, 0], "600 K": [6, 6, 6, 5], "900 K": [-1, -1, 0, 5]}, "seebeck_coefficient_by_axis_microvolt_per_K": {"a": {"300 K": [10, 10, 10, 9], "600 K": [20, 20, 19, 18], "900 K": [26, 26, 26, 25]}, "b": {"300 K": [-4, -4, -4, -5], "600 K": [-8, -8, -8, -10], "900 K": [-12, -12, -12, -15]}, "c": {"300 K": [11, 11, 11, 9], "600 K": [21, 21, 21, 19], "900 K": [27, 27, 27, 26]}}, "conductivity_over_relaxation_time_1e18_per_ohm_m_s": {"300 K": [280, 280, 290, 310], "600 K": [280, 280, 280, 310], "900 K": [280, 280, 280, 310]}, "conductivity_over_relaxation_time_by_axis_1e18_per_ohm_m_s": {"a": {"300 K": [360, 360, 360, 400], "600 K": [360, 360, 360, 400], "900 K": [360, 360, 360, 400]}, "b": {"300 K": [140, 140, 140, 130], "600 K": [140, 140, 140, 130], "900 K": [140, 140, 130, 130]}, "c": {"300 K": [350, 350, 360, 400], "600 K": [350, 350, 360, 400], "900 K": [350, 350, 360, 390]}}, "undoped_seebeck_coefficient_microvolt_per_K": {"300 K": 9, "600 K": 16, "900 K": 20}, "undoped_seebeck_coefficient_with_scattering_by_density_of_states_microvolt_per_K": {"300 K": 7, "600 K": 6, "900 K": -1}, "undoped_seebeck_coefficient_by_axis_microvolt_per_K": {"a": {"300 K": 10, "600 K": 20, "900 K": 26}, "b": {"300 K": -4, "600 K": -8, "900 K": -12}, "c": {"300 K": 11, "600 K": 21, "900 K": 27}}, "undoped_conductivity_over_relaxation_time_1e18_per_ohm_m_s": {"300 K": 280, "600 K": 280, "900 K": 280}, "undoped_conductivity_over_relaxation_time_by_axis_1e18_per_ohm_m_s": {"a": {"300 K": 360, "600 K": 360, "900 K": 360}, "b": {"300 K": 140, "600 K": 140, "900 K": 140}, "c": {"300 K": 350, "600 K": 350, "900 K": 350}}, "undoped_carriers_of_each_sign_per_cm3": {"300 K": 1.8e+21, "600 K": 1.8e+21, "900 K": 1.9e+21}, "fermi_level_below_the_valence_band_top_eV": {"300 K": [0.34, 0.34, 0.34, 0.42], "600 K": [0.33, 0.34, 0.34, 0.42], "900 K": [0.33, 0.33, 0.34, 0.42]}, "conductivity_mass_in_electron_masses": {"300 K": [0.35, 0.35, 0.35, 0.37], "600 K": [0.36, 0.36, 0.36, 0.37], "900 K": [0.36, 0.36, 0.37, 0.38]}, "seebeck_mass_in_electron_masses": {"300 K": [1.4, 1.4, 1.4, 1.3], "600 K": [1.4, 1.4, 1.4, 1.3], "900 K": [1.4, 1.4, 1.4, 1.3]}, "highest_power_factor_over_relaxation_time_1e10_W_per_m_K2_s": {"300 K": 2.0, "600 K": 7.0, "900 K": 12}, "doping_at_that_power_factor_per_cm3": {"300 K": 1e+17, "600 K": 5e+19, "900 K": 7e+20}, "seebeck_coefficient_at_that_power_factor_microvolt_per_K": {"300 K": 9, "600 K": 16, "900 K": 20}, "overlap_of_these_bands_eV": 1.46}, "structure": {"cell": {"a": 5.451, "b": 6.572, "c": 5.425}, "sites": [["Zn", "4c", 0, 0.1385, 0.25], ["Te", "4c", 0, 0.7305, 0.25]], "relaxed_in": "r²SCAN+rVV10", "starting_structure": "a calculated one from the Materials Project"}, "ground_state": {"method": "r²SCAN+rVV10", "program": "dft", "energy_above_hull_meV_per_atom": 271, "magnetic_order": "none"}, "notes_on_the_results": {"notes": ["The undoped crystal's own electrons and holes change the coefficient by 10 μV/K or more up to 10²¹ per cm³ at 300 K, up to 10²¹ at 600 K and up to 10²¹ at 900 K, and the second set's often at heavier doping and lower temperature too. Those values hang on the overlap, and on giving electrons and holes the same relaxation time. r²SCAN can close a real gap.", "The bands have an overlap of 1.46 eV, against an overlap of 1.44 eV without spin–orbit coupling. A narrow gap or an overlap can change much with the method, and these results with it.", "Within 0.3 eV of their top, the valence bands have maxima at a point near k = (0.38, 0, 0.38) (4 valleys) and at the zone-boundary point k = (0.5, 0.5, 0.5) (2 valleys, 0.19 eV lower). Here k is in the reciprocal axes of the conventional cell. Valleys with a barrier of under 15 meV between them count as one.", "BoltzTraP2 interpolated the bands from 708 k-points that symmetry leaves distinct, and misses further points in and around the overlap by about 10 meV.", "If the real crystal has a gap, even HSE06 may leave it too narrow or closed, since the structure was relaxed without one, which can move the bonds that set it.", "The undoped values hang on the overlap, and the coefficient above all on the assumption that electrons and holes have the same relaxation time. At 900 K the two sets disagree even in its sign, so the bands alone don't settle it.", "The highest power factor is sought among the dopings of 10¹⁷ to 10²¹ per cm³ that give the coefficient the carriers' own sign, and leave the Fermi level within 0.5 eV of the overlap. At 300 K it is still rising at one of those limits. At 300, 600 and 900 K its coefficient is under 100 μV/K in size, so the carriers' own conduction of heat would leave a poor thermoelectric.", "The remaining notes are on the crystal's structure and ground state.", "Started from a learned potential's guess instead, DFT relaxes the crystal into another form, with space group P6_3/mmc and 29.08 Å³ per atom, which is 43 meV per atom lower.", "The crystal lies 271 meV per atom above another structure of this formula, a measured one (COD 1540181) in space group F-43m."]}, "run_times": {"this_property": ["r²SCAN single point, 2 runs (4 atoms): 4 s (108 k-points) and 17 s (2,304 k-points) on 4 vCPUs (AMD EPYC).", "r²SCAN single point with band energies (4 atoms, 432 k-points, bands at 365 k-points): 12 s on 4 vCPUs (AMD EPYC).", "r²SCAN+SOC single point with band energies, 4 runs (4 atoms, 512 k-points): from 7 s (bands at 80 k-points) to 27 s (bands at 256 k-points) on 16 vCPUs, summing to 53 s.", "BoltzTraP2, band interpolation and Boltzmann transport (4 atoms, 6 bands, 708 irreducible k-points): 48 s on 4 vCPUs (AMD EPYC).", "BoltzTraP2, band interpolation and search for valleys (4 atoms, 6 bands, 708 irreducible k-points): 45 s on 4 vCPUs (AMD EPYC).", "Together these used 23 vCPU-minutes."]}}